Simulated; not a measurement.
{"material": "amorphous Ga₂Si₂O₇ on Si", "family": "amorphous insulators on silicon, germanium and other cubic channels", "design": {"channel": "Si", "host": "Ga", "guest": "Si", "share": 0.5, "nitrogen": 0}, "what": "one cell of amorphous Ga₂Si₂O₇", "formula": "Ga22O77Si22", "method": "Quenched from the melt with the learned potential PET-MAD, which also gave the vibrations, and relaxed with its cell in r²SCAN (our DFT code). The gap with vibrations is from one snapshot, so its difference from the gap at rest is noisy. A gap is at Γ. It passes over one filled level for every 20 anions, and up to as many empty ones that are spread over fewer than ten atoms. The optical permittivity is from r²SCAN in VASP.", "check_against_measurements": {"summary": "This method failed its check, against internal photoemission from one group on 12 channels and photoemission from seven groups on silicon. Between channels, a change in the insulator's conduction edge over the channel's valence edge was 0.68 eV off (root mean square), where 0.5 was allowed and predicting no change gives 0.70. A change of insulator was 0.69 eV off for electrons, against 0.64, and 0.87 for holes, against 0.92. Without silica, both were about twice as far off as predicting no change. Against internal photoemission, the conduction edges of insulators other than silica lay 0.5 eV too low on silicon, on average, and 0.5 eV too high on germanium. Barriers for holes were 0.7 eV too high on average, and Al₂O₃'s and HfO₂'s on silicon 0.9 to 2.3 eV too high. Nine of the alloy channels weren't compared, SiGe among them. The channel's gap, which the barrier for electrons subtracts, is unchecked, as are the density, the permittivity and the bonds.", "properties": {}}, "caveats": ["By our own rule, a cell is partly crystallised if its cations' strongest Bragg peak is over half a perfect crystal's. Glassy ones have 0.15 to 0.4 of it, and some lie between.", "The hybrid's gaps of these glasses can miss those of real films by about 2 eV either way. Silica's is 9.9 eV against a measured 8.9 (Afanas'ev and Stesmans, 2000)."], "quench_ps": 14.1, "partly_crystallised": false, "density_g_cm3": 3.048, "optical_permittivity_zz": 2.442, "gap_ev": {"r2scan": 3.362, "hse06": 4.568, "dielectric_dependent_pbe0": 6.982, "dielectric_dependent_pbe0_with_vibrations": 6.791}, "cations": {"Ga": {"anions_around": 4.182, "median_bond_angstrom": 1.889}, "Si": {"anions_around": 4.045, "median_bond_angstrom": 1.62}}, "largest_force_left_ev_angstrom": 0.023, "structure_from_learned_potential": {"lattice_angstrom": [[12.285, 0.0, 0.0], [0.0, 12.285, 0.0], [0.0, 0.0, 12.285]], "sites_fractional": [["O", 0.0363, 0.2838, 0.3725], ["Ga", 0.2578, 0.6609, 0.7055], ["Si", 0.1298, 0.6883, 0.4899], ["Ga", 0.8849, 0.6744, 0.5217], ["Si", 0.3652, 0.4752, 0.7534], ["O", 0.2019, 0.1234, 0.8342], ["O", 0.3341, 0.4218, 0.1691], ["O", 0.059, 0.1498, 0.1771], ["O", 0.8514, 0.8291, 0.4517], ["Si", 0.2193, 0.912, 0.1323], ["O", 0.629, 0.4532, 0.9619], ["Si", 0.9079, 0.3116, 0.3857], ["O", 0.3784, 0.877, 0.8763], ["O", 0.9008, 0.9486, 0.6514], ["Si", 0.7973, 0.0469, 0.169], ["Ga", 0.4467, 0.2541, 0.6584], ["O", 0.1979, 0.7036, 0.8398], ["Ga", 0.2985, 0.1209, 0.9645], ["O", 0.7488, 0.1164, 0.7215], ["Si", 0.2226, 0.8779, 0.5917], ["O", 0.8778, 0.6077, 0.0275], ["O", 0.2698, 0.8855, 0.2555], ["O", 0.5751, 0.9459, 0.9428], ["O", 0.2406, 0.5436, 0.0244], ["O", 0.509, 0.5473, 0.4681], ["O", 0.4944, 0.3475, 0.3637], ["Si", 0.8572, 0.068, 0.4108], ["O", 0.2054, 0.1156, 0.3358], ["Si", 0.5505, 0.2651, 0.2765], ["O", 0.4533, 0.24, 0.1889], ["O", 0.4177, 0.0712, 0.3521], ["O", 0.6712, 0.4343, 0.4523], ["Si", 0.7718, 0.3052, 0.1821], ["O", 0.1539, 0.6978, 0.3621], ["O", 0.4533, 0.4968, 0.8483], ["O", 0.8196, 0.7637, 0.6269], ["O", 0.0292, 0.5247, 0.8998], ["O", 0.3942, 0.5788, 0.6695], ["Ga", 0.205, 0.1527, 0.187], ["Si", 0.5385, 0.0607, 0.4016], ["O", 0.0907, 0.9393, 0.141], ["O", 0.8282, 0.0145, 0.2938], ["Si", 0.8042, 0.8917, 0.5661], ["Ga", 0.6132, 0.0515, 0.653], ["Si", 0.0259, 0.0482, 0.1008], ["O", 0.2377, 0.6325, 0.5505], ["Ga", 0.6728, 0.591, 0.4555], ["Ga", 0.2273, 0.1247, 0.6751], ["Si", 0.6942, 0.2375, 0.7528], ["O", 0.7813, 0.1759, 0.1667], ["O", 0.2688, 0.0354, 0.0976], ["O", 0.2778, 0.2344, 0.0726], ["O", 0.7832, 0.0129, 0.5015], ["Ga", 0.8503, 0.0207, 0.7806], ["O", 0.7916, 0.3579, 0.0643], ["O", 0.2957, 0.8045, 0.6708], ["Si", 0.3356, 0.5459, 0.1123], ["Ga", 0.5253, 0.8082, 0.4226], ["O", 0.1183, 0.8107, 0.5452], ["O", 0.1624, 0.9802, 0.6568], ["O", 0.5788, 0.9364, 0.3809], ["O", 0.8723, 0.6477, 0.8129], ["Ga", 0.094, 0.1646, 0.4294], ["Ga", 0.2826, 0.7301, 0.3005], ["O", 0.511, 0.3573, 0.5768], ["Ga", 0.0223, 0.0324, 0.6114], ["Ga", 0.7815, 0.7579, 0.3359], ["O", 0.3934, 0.7355, 0.4013], ["O", 0.9019, 0.0163, 0.0961], ["O", 0.5538, 0.0952, 0.5273], ["O", 0.8932, 0.3916, 0.4876], ["O", 0.4463, 0.3441, 0.9987], ["O", 0.7133, 0.2719, 0.8786], ["Si", 0.0936, 0.0449, 0.8638], ["O", 0.6373, 0.7182, 0.3775], ["Si", 0.7405, 0.3839, 0.9466], ["Ga", 0.572, 0.8185, 0.6891], ["O", 0.829, 0.7849, 0.2047], ["O", 0.8564, 0.3534, 0.2706], ["O", 0.3568, 0.3486, 0.7293], ["O", 0.9957, 0.0737, 0.777], ["O", 0.3575, 0.1436, 0.6245], ["Ga", 0.2969, 0.9958, 0.3661], ["O", 0.7876, 0.9728, 0.8999], ["Ga", 0.7755, 0.4181, 0.5678], ["Ga", 0.8103, 0.723, 0.0771], ["O", 0.1082, 0.1626, 0.5836], ["Ga", 0.4055, 0.6454, 0.5305], ["O", 0.1284, 0.9219, 0.8742], ["Ga", 0.1658, 0.5679, 0.9038], ["O", 0.061, 0.0922, 0.9811], ["O", 0.5697, 0.1937, 0.7276], ["O", 0.7545, 0.5684, 0.5994], ["O", 0.7179, 0.7961, 0.9947], ["Si", 0.5381, 0.4152, 0.4669], ["O", 0.0212, 0.6255, 0.525], ["O", 0.2399, 0.5165, 0.7785], ["Si", 0.6977, 0.9246, 0.9848], ["O", 0.6008, 0.1546, 0.3279], ["O", 0.9882, 0.0501, 0.4536], ["O", 0.8415, 0.1978, 0.4112], ["O", 0.4222, 0.0878, 0.8984], ["Si", 0.9045, 0.5612, 0.906], ["O", 0.6258, 0.7132, 0.771], ["O", 0.7013, 0.9847, 0.1051], ["O", 0.2904, 0.9303, 0.4939], ["Ga", 0.7565, 0.6674, 0.7284], ["O", 0.519, 0.958, 0.7401], ["O", 0.8284, 0.4539, 0.881], ["Ga", 0.2422, 0.8301, 0.9027], ["O", 0.647, 0.3315, 0.2173], ["O", 0.6828, 0.9104, 0.6296], ["O", 0.7383, 0.3302, 0.6756], ["Si", 0.4992, 0.4633, 0.9652], ["O", 0.2462, 0.8167, 0.0517], ["Si", 0.382, 0.316, 0.1093], ["Si", 0.4702, 0.9675, 0.8678], ["O", 0.5083, 0.7608, 0.5669], ["O", 0.4569, 0.5498, 0.0547], ["O", 0.3296, 0.6385, 0.2007], ["O", 0.8141, 0.6209, 0.3995]]}, "structure_after_r2scan": {"lattice_angstrom": [[12.349, -0.023, -0.031], [-0.023, 12.28, -0.175], [-0.031, -0.175, 12.158]], "sites_fractional": [["O", 0.0349, 0.2893, 0.3823], ["Ga", 0.2584, 0.66, 0.7045], ["Si", 0.1335, 0.6888, 0.4833], ["Ga", 0.8931, 0.6853, 0.5138], ["Si", 0.3617, 0.4704, 0.7444], ["O", 0.2033, 0.1256, 0.8357], ["O", 0.3452, 0.4258, 0.1708], ["O", 0.0629, 0.1553, 0.1824], ["O", 0.8525, 0.8298, 0.4482], ["Si", 0.2197, 0.9148, 0.1349], ["O", 0.6291, 0.4517, 0.9577], ["Si", 0.907, 0.3162, 0.3944], ["O", 0.3822, 0.8773, 0.88], ["O", 0.901, 0.9486, 0.6504], ["Si", 0.8015, 0.0513, 0.1686], ["Ga", 0.4489, 0.2496, 0.6529], ["O", 0.2013, 0.6999, 0.8425], ["Ga", 0.2973, 0.1212, 0.9684], ["O", 0.7472, 0.1131, 0.7244], ["Si", 0.2234, 0.8796, 0.5922], ["O", 0.8765, 0.6109, 0.0228], ["O", 0.2698, 0.8873, 0.2584], ["O", 0.5774, 0.9529, 0.942], ["O", 0.2426, 0.5277, 0.0189], ["O", 0.506, 0.5413, 0.4667], ["O", 0.4915, 0.3365, 0.3675], ["Si", 0.8578, 0.0718, 0.414], ["O", 0.2052, 0.1182, 0.3435], ["Si", 0.5515, 0.2592, 0.276], ["O", 0.4571, 0.2373, 0.1837], ["O", 0.4159, 0.0745, 0.354], ["O", 0.6696, 0.4301, 0.45], ["Si", 0.7722, 0.3088, 0.1871], ["O", 0.1573, 0.6936, 0.3546], ["O", 0.4544, 0.4828, 0.838], ["O", 0.818, 0.7625, 0.6232], ["O", 0.0288, 0.5267, 0.8952], ["O", 0.3917, 0.5779, 0.6673], ["Ga", 0.2083, 0.1563, 0.1941], ["Si", 0.5373, 0.0597, 0.3998], ["O", 0.0923, 0.9438, 0.1465], ["O", 0.8318, 0.0195, 0.2935], ["Si", 0.803, 0.8926, 0.5645], ["Ga", 0.6118, 0.0503, 0.6528], ["Si", 0.0297, 0.0519, 0.1047], ["O", 0.239, 0.6339, 0.5468], ["Ga", 0.6711, 0.588, 0.4613], ["Ga", 0.2292, 0.1308, 0.6764], ["Si", 0.6938, 0.235, 0.7562], ["O", 0.7857, 0.1801, 0.1659], ["O", 0.2701, 0.0378, 0.1026], ["O", 0.2778, 0.2369, 0.0775], ["O", 0.7834, 0.0134, 0.5012], ["Ga", 0.8511, 0.0209, 0.7816], ["O", 0.7889, 0.3657, 0.0711], ["O", 0.2876, 0.8075, 0.6783], ["Si", 0.3386, 0.5442, 0.1061], ["Ga", 0.5212, 0.8061, 0.4245], ["O", 0.1216, 0.8129, 0.5374], ["O", 0.1622, 0.9852, 0.6521], ["O", 0.5717, 0.9332, 0.3797], ["O", 0.8691, 0.6393, 0.8049], ["Ga", 0.0928, 0.1703, 0.4358], ["Ga", 0.284, 0.732, 0.295], ["O", 0.5182, 0.3561, 0.5813], ["Ga", 0.0222, 0.0368, 0.6143], ["Ga", 0.7743, 0.7516, 0.3366], ["O", 0.394, 0.7288, 0.3967], ["O", 0.9061, 0.0205, 0.0953], ["O", 0.5569, 0.0988, 0.5262], ["O", 0.8892, 0.3975, 0.4981], ["O", 0.4466, 0.3412, 0.9955], ["O", 0.7155, 0.2677, 0.8844], ["Si", 0.0969, 0.0453, 0.8635], ["O", 0.6349, 0.7154, 0.3856], ["Si", 0.7414, 0.3836, 0.9496], ["Ga", 0.5702, 0.82, 0.6898], ["O", 0.8187, 0.7803, 0.2053], ["O", 0.8567, 0.3567, 0.278], ["O", 0.3476, 0.3449, 0.7105], ["O", 0.9965, 0.0745, 0.7796], ["O", 0.3602, 0.1354, 0.6248], ["Ga", 0.2968, 0.9986, 0.3732], ["O", 0.7903, 0.9696, 0.8993], ["Ga", 0.7668, 0.4172, 0.5736], ["Ga", 0.8041, 0.7235, 0.0724], ["O", 0.1086, 0.1691, 0.5904], ["Ga", 0.4041, 0.6414, 0.5266], ["O", 0.1322, 0.9224, 0.868], ["Ga", 0.1667, 0.5643, 0.9014], ["O", 0.0688, 0.0911, 0.9847], ["O", 0.569, 0.1933, 0.7303], ["O", 0.7309, 0.5635, 0.6063], ["O", 0.7132, 0.7969, 0.9915], ["Si", 0.5383, 0.4108, 0.4682], ["O", 0.0243, 0.6283, 0.5179], ["O", 0.2385, 0.5129, 0.7733], ["Si", 0.6982, 0.9261, 0.983], ["O", 0.6014, 0.1477, 0.3227], ["O", 0.9877, 0.0547, 0.4573], ["O", 0.8415, 0.2016, 0.4181], ["O", 0.4205, 0.0898, 0.9015], ["Si", 0.9038, 0.5591, 0.9011], ["O", 0.6277, 0.722, 0.7748], ["O", 0.7056, 0.9866, 0.1054], ["O", 0.2987, 0.9252, 0.4966], ["Ga", 0.7524, 0.6677, 0.7246], ["O", 0.5172, 0.96, 0.7392], ["O", 0.8305, 0.4484, 0.8824], ["Ga", 0.2449, 0.8316, 0.8995], ["O", 0.6475, 0.3297, 0.2233], ["O", 0.6804, 0.9091, 0.6247], ["O", 0.7396, 0.3253, 0.6794], ["Si", 0.4994, 0.4583, 0.9582], ["O", 0.2438, 0.8199, 0.05], ["Si", 0.3857, 0.3163, 0.109], ["Si", 0.4705, 0.9705, 0.8691], ["O", 0.5011, 0.7604, 0.5689], ["O", 0.4573, 0.5501, 0.045], ["O", 0.3298, 0.6455, 0.1875], ["O", 0.8115, 0.6187, 0.4036]]}, "run_times": ["r²SCAN and HSE06 on the channel's crystal in our DFT code (8 atoms): 26 s on 16 vCPUs (Intel Xeon).", "melt, quench and vibrations of the glass with PET-MAD, 6 runs (121 atoms): 2,472 to 2,570 s each on 4 vCPUs (AMD EPYC).", "r²SCAN relaxation of the glass in our DFT code, 6 runs (121 atoms): 271 to 536 s each on 16 vCPUs (AMD EPYC, Intel Xeon).", "levels of the glass in our DFT code, once with HSE06 and twice with dielectric-dependent PBE0, 6 runs (121 atoms): 306 to 722 s each on 16 vCPUs (AMD EPYC).", "melt and quench of the insulator on the channel with PET-MAD, 10 runs (236 atoms): 532 to 1,524 s each on 16 vCPUs (AMD EPYC, Intel Xeon).", "r²SCAN relaxation of the stack in our DFT code, 10 runs (236 atoms): 128 to 621 s each on 16 vCPUs (AMD EPYC, Intel Xeon)."]}